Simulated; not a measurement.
{"material": "amorphous Si₆₆B₂₃Al₆Zr₅ oxynitride with 40% N", "family": "silicate glasses and oxynitrides", "design": {"base": "Si", "second": "B", "second_percent": 23, "third": "Al", "third_percent": 6, "fourth": "Zr", "fourth_percent": 5, "nitrogen": 40}, "nominal_atomic_percent": {"Al": 2.36, "B": 9.03, "N": 24.29, "O": 36.43, "Si": 25.92, "Zr": 1.96}, "method": "One cell of this glass, which learned potentials quenched from the melt and DFT then relaxed. One cell's values scatter about the glass's. Springs kept the hot anions from pairing. So fast a quench leaves more disorder than a real glass has, and the composition may really crystallise or unmix. VASP then calculated the cells in r²SCAN+rVV10 at one k-point, without spin. A cell counts as relaxed if no force is over 0.15 eV/Å. A learned potential proposes how the ions follow a strain or a field, and directions in which it slides are pinned. That can leave one cell's modulus a fifth too high. The moduli are Voigt's averages, an upper bound. Neighbours are counted within 1.32 times the cation's usual distance to its three nearest anions, and their means are over the cations. The mean bond length averages each kind of bond's median. The formation energy is from the elements' crystals and molecules, whose runs had their own cutoff and k-meshes, with no correction. The electrons' responses are plain r²SCAN's. The spectrum is of independent electrons on a finer mesh, with the empty bands raised by HSE06's shift. Tauc's line is fitted where α is 30,000 to 200,000 per cm, and no gap is given where it ends well below the cells' lowest transitions. The index is at 633 nm, from ε∞ in a finite field, with that spectrum's dispersion.", "check_against_measurements": {"summary": "Against measurements on dense films and bulk glasses of oxides and oxynitrides, this method's mean error, and its root-mean-square error in a change, were: density 1% low and 5% (45 cases); Young's modulus 18% low and 21% (29 cases); index 1% high and 3% (34 cases); dielectric constant κ 3% low and 37% (76 cases); Tauc gap 13% low and 23% (31 cases, and 1 with no value). Over amorphous materials of all sorts, they were 1% high and 2% for 50 bond lengths, and 1% high and 13% for 53 coordination numbers. No formation energy or thermal conductivity was compared.", "properties": {"density": {"bar": "met", "least_change_taken_as_resolved": "12%"}, "Young's modulus": {"bar": "missed, with an error in a change of 21% (23% among films), against a bar of 11% and 64% for predicting no change", "least_change_taken_as_resolved": "26%"}, "refractive index": {"bar": "missed, with an error in a change of 4.1% among films, against a bar of 3.5% and 19% for predicting no change", "least_change_taken_as_resolved": "7%"}, "dielectric constant κ": {"bar": "missed, with an error in a change of 37% (45% among films), against a bar of 15% and 90% for predicting no change", "least_change_taken_as_resolved": "57%"}, "Tauc gap": {"bar": "missed, with an error in a change of 23%, against a bar of 9% and 39% for predicting no change", "least_change_taken_as_resolved": "26%"}, "mean bond length": {"bar": "missed, with an error in a change of 2.7% among films, against a bar of 2% and 22% for predicting no change", "least_change_taken_as_resolved": "4%"}, "mean coordination number": {"bar": "missed, with an error in a change of 13% (15% among films), against a bar of 10% and 69% for predicting no change", "least_change_taken_as_resolved": "17%"}}}, "caution": "Some of these results are doubtful; see the notes after them.", "atoms_in_the_cell": {"Al": 3, "B": 9, "N": 24, "O": 36, "Si": 25, "Zr": 2}, "density_g_per_cm3": 2.696, "youngs_modulus_gpa": 115.475, "mean_coordination": 3.846, "mean_bond_length_angstrom": 1.67, "formation_energy_ev_per_atom": -2.08, "bulk_modulus_gpa": 87.667, "shear_modulus_gpa": 45.091, "failures": [], "structure_from_the_learned_potential": {"cubic_cell_side_angstrom": 10.682, "positions_angstrom": {"Al": [[0.315, 1.323, 7.126], [2.044, 10.288, 8.782], [9.778, 3.502, 6.023]], "B": [[7.798, 5.542, 9.187], [9.818, 4.516, 10.114], [4.672, 2.861, 2.085], [6.194, 4.855, 2.423], [0.149, 1.322, 4.214], [6.981, 6.749, 0.989], [3.099, 6.964, 4.646], [7.407, 9.501, 3.494], [3.2, 6.071, 9.848]], "N": [[8.152, 2.614, 6.789], [2.323, 6.883, 9.177], [1.144, 7.246, 1.118], [6.296, 6.289, 2.152], [10.386, 7.891, 9.349], [7.135, 4.283, 3.34], [10.174, 1.618, 5.49], [0.483, 10.406, 7.801], [8.805, 4.536, 9.011], [1.079, 5.226, 2.574], [9.477, 3.734, 3.677], [8.113, 1.889, 9.547], [0.608, 4.378, 5.357], [0.291, 5.28, 10.161], [7.155, 6.084, 10.391], [0.989, 2.311, 3.516], [7.042, 6.161, 8.07], [8.666, 8.917, 3.774], [6.452, 0.063, 0.198], [5.499, 0.472, 8.46], [7.97, 2.048, 1.652], [6.219, 9.131, 4.22], [10.358, 9.485, 1.385], [7.936, 10.413, 6.192]], "O": [[3.272, 1.097, 6.709], [9.486, 7.909, 6.25], [2.975, 4.723, 6.781], [7.781, 1.719, 4.279], [2.886, 5.266, 0.306], [5.231, 4.079, 1.847], [2.868, 7.279, 3.271], [4.559, 5.976, 9.459], [8.354, 4.93, 5.802], [1.943, 0.596, 1.693], [7.237, 8.133, 0.915], [2.014, 6.673, 5.384], [10.402, 2.797, 7.898], [0.53, 5.857, 7.47], [5.681, 8.96, 6.883], [2.843, 1.177, 9.151], [4.263, 2.965, 5.235], [5.454, 0.597, 5.48], [1.353, 9.796, 10.386], [5.663, 8.441, 9.505], [5.637, 4.894, 6.246], [0.461, 8.12, 3.609], [10.389, 1.275, 0.32], [4.392, 7.01, 4.943], [4.814, 8.851, 1.459], [3.43, 9.374, 8.279], [7.172, 6.997, 5.393], [0.002, 0.082, 3.654], [7.986, 9.941, 8.889], [5.38, 1.679, 2.186], [4.606, 3.002, 7.887], [9.152, 6.44, 3.88], [9.586, 3.654, 0.473], [3.322, 2.809, 2.239], [7.314, 10.423, 2.527], [3.21, 0.832, 4.02]], "Si": [[4.062, 1.347, 5.294], [6.99, 5.739, 6.43], [9.013, 2.155, 0.332], [0.529, 3.991, 3.693], [8.37, 1.278, 5.755], [8.093, 2.832, 3.156], [4.993, 9.503, 8.23], [1.558, 5.397, 6.305], [6.028, 9.111, 0.447], [6.699, 0.908, 1.647], [8.724, 2.929, 8.313], [1.288, 6.998, 2.781], [10.169, 9.322, 3.077], [5.947, 6.682, 9.293], [8.463, 5.031, 4.113], [6.368, 9.941, 5.742], [0.741, 6.511, 8.958], [0.658, 0.108, 0.868], [4.074, 1.48, 8.157], [2.397, 1.63, 2.846], [4.366, 3.938, 6.556], [1.359, 5.541, 0.804], [7.052, 0.508, 9.317], [8.655, 7.636, 4.916], [0.37, 8.41, 0.164]], "Zr": [[9.504, 9.18, 7.814], [5.147, 7.751, 3.19]]}}, "structure_relaxed_by_dft": {"cubic_cell_side_angstrom": 10.674, "positions_angstrom": {"Al": [[0.306, 1.322, 7.125], [2.038, 10.277, 8.777], [9.758, 3.503, 6.009]], "B": [[7.809, 5.554, 9.181], [9.815, 4.515, 10.104], [4.659, 2.861, 2.085], [6.182, 4.851, 2.424], [0.145, 1.315, 4.216], [6.977, 6.759, 0.994], [3.101, 6.966, 4.648], [7.402, 9.502, 3.49], [3.218, 6.079, 9.829]], "N": [[8.133, 2.609, 6.789], [2.328, 6.876, 9.165], [1.135, 7.236, 1.127], [6.292, 6.278, 2.145], [10.374, 7.871, 9.344], [7.124, 4.285, 3.341], [10.16, 1.613, 5.49], [0.476, 10.393, 7.798], [8.804, 4.54, 9.004], [1.089, 5.216, 2.575], [9.47, 3.721, 3.69], [8.109, 1.887, 9.543], [0.61, 4.365, 5.359], [0.301, 5.272, 10.154], [7.17, 6.109, 10.378], [0.979, 2.302, 3.505], [7.063, 6.185, 8.052], [8.658, 8.904, 3.761], [6.438, 0.076, 0.197], [5.492, 0.472, 8.451], [7.962, 2.05, 1.652], [6.218, 9.119, 4.212], [10.342, 9.473, 1.382], [7.923, 10.398, 6.181]], "O": [[3.257, 1.103, 6.711], [9.491, 7.892, 6.237], [2.977, 4.717, 6.767], [7.761, 1.713, 4.276], [2.907, 5.28, 0.304], [5.219, 4.079, 1.843], [2.868, 7.28, 3.27], [4.578, 5.99, 9.434], [8.356, 4.924, 5.804], [1.949, 0.575, 1.688], [7.219, 8.151, 0.941], [2.007, 6.663, 5.373], [10.392, 2.792, 7.902], [0.532, 5.852, 7.466], [5.679, 8.938, 6.886], [2.837, 1.171, 9.158], [4.264, 2.959, 5.225], [5.435, 0.577, 5.476], [1.346, 9.779, 10.375], [5.662, 8.447, 9.502], [5.641, 4.887, 6.238], [0.467, 8.118, 3.614], [10.385, 1.276, 0.327], [4.396, 7.025, 4.943], [4.785, 8.853, 1.448], [3.423, 9.359, 8.28], [7.175, 6.983, 5.367], [0.006, 0.074, 3.653], [7.988, 9.929, 8.888], [5.374, 1.684, 2.201], [4.602, 3.002, 7.885], [9.16, 6.428, 3.868], [9.58, 3.653, 0.472], [3.306, 2.801, 2.231], [7.306, 10.416, 2.521], [3.192, 0.826, 4.024]], "Si": [[4.051, 1.341, 5.295], [6.989, 5.741, 6.422], [9.004, 2.153, 0.334], [0.533, 3.981, 3.694], [8.351, 1.275, 5.754], [8.077, 2.829, 3.158], [4.986, 9.497, 8.223], [1.556, 5.388, 6.299], [6.013, 9.123, 0.453], [6.688, 0.912, 1.648], [8.717, 2.934, 8.308], [1.288, 6.989, 2.788], [10.162, 9.312, 3.074], [5.967, 6.699, 9.274], [8.456, 5.025, 4.107], [6.358, 9.918, 5.735], [0.75, 6.505, 8.95], [0.654, 0.1, 0.869], [4.068, 1.479, 8.161], [2.384, 1.619, 2.842], [4.369, 3.934, 6.549], [1.373, 5.538, 0.802], [7.049, 0.507, 9.309], [8.657, 7.629, 4.899], [0.367, 8.394, 0.165]], "Zr": [[9.502, 9.152, 7.812], [5.138, 7.749, 3.17]]}}, "notes_on_the_results": {"known_limit": "Over the 6 cells of amorphous Si₆₆B₂₃Al₆Zr₅ oxynitride with 40% N, 3 of the 54 B atoms have only two neighbours. The learned potential's fast quench often leaves such atoms, so boron's coordination here, and the properties that depend on it, needn't be a real glass's."}, "run_times": ["melt and quench on the learned potential PET-MAD-S 1.6 (with VASP's single points, to correct its pressure), 6 runs (97 to 102 atoms): 5,205 to 14,040 s each on 4 vCPUs (AMD EPYC).", "r²SCAN+rVV10 relaxation in VASP, 6 runs (97 to 102 atoms): 360 to 554 s each on 16 vCPUs (AMD EPYC, Intel Xeon).", "r²SCAN response to a field in VASP, 4 runs (97 to 102 atoms): 995 to 1,760 s each on 16 vCPUs (AMD EPYC, Intel Xeon).", "r²SCAN+rVV10 force constants in VASP, 4 runs (97 to 102 atoms): 541 to 752 s each on 16 vCPUs (AMD EPYC).", "r²SCAN+rVV10 elastic constants in VASP, 6 runs (97 to 102 atoms): 755 to 1,125 s each on 16 vCPUs (AMD EPYC).", "HSE06 levels in VASP, 4 runs (97 to 102 atoms): 113 to 187 s each on 16 vCPUs (AMD EPYC, Intel Xeon).", "r²SCAN optical spectrum in VASP, 4 runs (97 to 102 atoms): 351 to 695 s each on 16 vCPUs (AMD EPYC)."]}